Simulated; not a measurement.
{"material": "amorphous SiO₂/largely crystalline HfO₂ with an oxide layer of 50% Sr and 50% Zr, at 10.9×10¹⁴ cations/cm²", "family": "thinner and thicker dipole layers between amorphous silica and largely crystalline hafnia", "design": {"dopant": "Zr", "codopant": "Sr", "share": 50, "cations": 12}, "added_cations_1e14_per_cm2": {"Sr": 5.44, "Zr": 5.44}, "method": "Learned potentials made this structure. NEP89 quenched the two films, and PET-MAD relaxed them, and then, with every mass set to 25 u, melted the middle of the stack at 5000 K, held it at 3200 K for 4.5 ps, cooled it to 1400 K in 9 ps and then to 100 K, and relaxed it. r²SCAN at 500 eV (PAW, Γ point, dipole correction) then relaxed it for up to 12 steps, towards 0.12 eV/Å. Atoms tagged 0 stayed where the potentials put them, and those tagged 2 moved as one body. The undoped stacks' and crystalline oxides' values were calculated beforehand in the DFT code, with the same PAW files. A threshold shift is the vacuum step of a blank, which is the same stack with a layer of HfO₂, less this stack's. The blank's layer has as many cations as this one. What HSE06 adds to the blank is taken from a blank with eight. No cell was tested for whether bonds still join the silica to the hafnia.", "check_against_measurements": "At this dose the method failed its check. With La, Al and Y, mean shifts from the blank were 0.37 V off, where predicting no shift gives 0.29, though the three came out in the measured order. From the stack with no layer, which wasn't the check's zero, they were 0.20 V off. The measured values were interpolated or scaled from other doses, and the other elements and quantities are unchecked at this one. Measured with Sr alone, in other stacks: the most negative of five caps of unknown dose (Kirsch et al., Applied Physics Letters, 2008), whose shifts were 0.25 to 0.6 V in size (Sivasubramani et al., VLSI Symposium 2007). No measured shift was compared for Zr.", "limits": "There is no silicon channel, gate metal or fixed charge, and the layer was put at the interface by hand. The potentials have no explicit long-range electrostatics. PET-MAD's energies favour large dipoles more than r²SCAN's do, so it probably exaggerates differences between layers. The slab's free faces can set its gap. The melt's height is fixed by an assumed volume for each oxide, which the added thickness mostly repeats.", "note": "This is one small glass. Its step scatters from glass to glass by 0.6 to 1.2 V, depending on the layer, so only the mean of many is a prediction. A state's shares are as the DFT code divides it among the atoms, and another division would give other shares.", "zero_of_the_shifts": "The blank only adds HfO₂ to HfO₂, which should shift nothing, yet its vacuum step lies 0.41 ± 0.05 V from that of the stack with no layer, for an unknown cause. So the zero of these shifts is unsure by about that much, and those from the blank were mostly more negative than the measured ones.", "threshold_shift_of_all_cells_V": {"mean": -0.906, "standard_error": 0.074, "cells": 127, "mean_from_the_stack_with_no_layer": -0.501}, "r2SCAN": {"vacuum_step_hafnia_less_silica_eV": -1.245, "slab_gap_eV": 3.779, "highest_filled_state_shares": {"O": 0.94, "Si": 0.05, "Hf": 0.0, "Sr": 0.01, "Zr": 0.0}, "lowest_empty_state_shares": {"O": 0.35, "Si": 0.01, "Hf": 0.03, "Sr": 0.02, "Zr": 0.59}, "threshold_shift_V": -0.472, "largest_force_left_eV_per_angstrom": 0.088, "dopants": {"Sr": {"effective_coordination_number": 5.38, "oxygen_bond_angstrom": 2.53, "share_of_its_oxygens_on_Si": 0.46, "share_of_its_oxygens_on_Hf": 0.36}, "Zr": {"effective_coordination_number": 4.97, "oxygen_bond_angstrom": 2.073, "share_of_its_oxygens_on_Si": 0.3, "share_of_its_oxygens_on_Hf": 0.35}}, "Si_O_Si_bridges": 42, "oxygens_on_one_Si": 12, "O_O_bonds": 0}, "structure_from_the_learned_potentials": {"cell_angstrom": [10.5, 10.5, 30.0], "elements": "O O Si O O O O O O Si Si Si Si O O Si O Si O O O Si Si O O Si O O Si O O O O Si O Si Si O O Si O O O O O O O O Si O O O Si O O O O Si Si Si Si O Si Si O O O O O Si O O Hf O O Hf O Hf Hf O O O Hf Hf O O Hf O Hf O Hf O O O Hf O Hf O O O O O Hf O O O O O O O O O O O O O O O O Hf O O Hf Hf O O O Hf O O Hf Hf O O O Hf O O Hf Hf O Hf Hf Hf O O Sr O O O Sr Zr O Zr Sr O Zr Sr O O O O O Zr O O Sr O O Zr O O Zr Sr", "tags": "110010010100100011101110111010101001111001101001011001010110000100111010212121212121211122222212111112212222111211112111111211222211222212212122111111111111111111111111111111", "positions_angstrom": [[1.53, 4.484, 12.024], [4.714, 8.442, 9.788], [0.344, 5.976, 6.045], [9.718, 9.804, 5.233], [3.265, 2.604, 12.124], [4.152, 6.838, 7.732], [7.251, 0.693, 5.118], [9.71, 6.5, 10.585], [0.529, 8.757, 7.352], [4.274, 1.446, 11.585], [0.458, 9.596, 8.724], [3.5, 6.407, 6.305], [6.787, 4.206, 11.808], [6.832, 5.11, 6.595], [0.654, 3.058, 7.776], [5.507, 4.121, 6.463], [6.763, 10.193, 9.642], [6.213, 8.851, 10.448], [7.842, 5.498, 8.987], [6.113, 8.684, 7.737], [1.657, 2.372, 10.146], [4.788, 3.506, 9.546], [8.178, 6.36, 10.343], [4.323, 5.068, 5.848], [5.989, 8.945, 12.026], [9.839, 9.822, 11.398], [7.796, 2.982, 11.614], [5.189, 3.599, 7.971], [0.506, 2.104, 9.066], [5.562, 2.706, 5.591], [7.46, 5.665, 11.728], [8.28, 10.356, 7.321], [5.416, 1.35, 12.778], [6.818, 10.139, 8.004], [4.544, 0.043, 5.201], [2.375, 3.501, 11.072], [4.968, 7.678, 16.489], [3.491, 0.055, 11.385], [9.766, 9.392, 9.827], [5.759, 1.071, 5.755], [3.595, 9.379, 7.352], [5.986, 3.902, 13.237], [4.796, 1.961, 10.12], [9.48, 6.137, 6.974], [10.17, 2.584, 12.694], [8.721, 3.647, 7.325], [3.735, 7.748, 5.343], [9.506, 8.871, 12.634], [0.486, 8.895, 5.718], [9.659, 2.33, 9.942], [7.298, 7.706, 10.146], [1.92, 6.02, 6.522], [4.563, 8.34, 8.156], [5.782, 4.284, 10.552], [1.916, 9.595, 5.273], [3.361, 4.214, 9.967], [0.292, 7.362, 5.148], [2.263, 9.514, 11.125], [5.923, 2.404, 13.983], [8.717, 0.44, 5.85], [3.476, 9.358, 5.723], [0.119, 4.393, 5.566], [10.071, 3.192, 6.56], [9.18, 2.198, 11.486], [9.642, 1.796, 5.848], [0.574, 0.648, 8.348], [1.831, 9.21, 9.582], [8.843, 0.599, 11.684], [4.835, 7.037, 15.021], [8.234, 5.179, 7.462], [6.276, 6.996, 17.249], [5.866, 0.78, 7.351], [6.705, 5.906, 23.356], [1.479, 2.871, 19.096], [4.956, 7.02, 23.065], [6.721, 6.941, 19.375], [6.704, 4.534, 24.828], [4.975, 4.256, 20.725], [1.458, 3.243, 24.456], [4.955, 8.083, 19.274], [3.207, 4.534, 24.826], [6.649, 0.393, 21.145], [8.457, 8.493, 24.452], [3.19, 1.63, 19.545], [1.459, 9.748, 22.869], [4.934, 5.55, 19.182], [8.438, 4.266, 20.716], [10.235, 3.148, 20.96], [3.205, 5.906, 23.353], [3.206, 9.784, 24.828], [10.206, 0.66, 23.352], [10.206, 4.536, 24.828], [3.207, 2.093, 24.882], [6.707, 7.343, 24.881], [1.424, 9.437, 20.748], [1.458, 4.498, 22.872], [10.207, 6.793, 19.45], [10.178, 5.641, 21.166], [6.761, 8.36, 20.908], [3.214, 3.121, 20.938], [2.42, 4.516, 16.821], [8.455, 4.498, 22.873], [8.457, 3.242, 24.455], [3.546, 7.138, 17.264], [10.206, 2.095, 24.88], [3.206, 7.342, 24.878], [4.956, 1.771, 23.065], [10.206, 7.346, 24.88], [8.454, 2.816, 19.179], [10.289, 6.467, 17.149], [4.995, 2.815, 19.083], [8.455, 9.748, 22.868], [7.511, 3.986, 16.375], [8.437, 5.574, 19.155], [4.929, 0.308, 19.054], [10.203, 0.357, 21.239], [8.456, 7.022, 23.064], [3.24, 5.658, 21.183], [6.702, 5.66, 21.131], [6.776, 1.659, 19.524], [3.293, 0.386, 21.174], [6.704, 3.121, 20.971], [10.193, 1.644, 19.578], [6.706, 0.657, 23.355], [1.49, 5.631, 19.275], [1.426, 0.345, 19.326], [10.206, 9.786, 24.821], [1.458, 8.493, 24.452], [4.956, 9.744, 22.871], [1.458, 1.774, 23.065], [8.496, 9.428, 20.746], [1.485, 4.272, 20.747], [4.957, 4.496, 22.87], [6.707, 2.093, 24.881], [6.707, 9.784, 24.827], [4.957, 8.49, 24.454], [9.126, 0.243, 15.471], [8.456, 1.774, 23.064], [3.206, 0.657, 23.356], [3.216, 6.938, 19.476], [1.456, 7.023, 23.063], [4.971, 9.482, 20.732], [10.205, 5.908, 23.356], [4.957, 3.242, 24.454], [3.16, 8.362, 20.948], [10.268, 1.543, 17.478], [7.492, 10.051, 13.582], [2.455, 8.227, 12.052], [8.542, 0.294, 19.275], [5.035, 9.349, 16.388], [10.13, 9.451, 17.369], [1.525, 2.818, 16.886], [9.469, 5.258, 14.153], [8.514, 1.977, 16.291], [5.016, 4.544, 16.885], [6.835, 1.337, 17.364], [0.636, 3.912, 13.922], [0.404, 6.832, 12.493], [1.576, 5.705, 14.517], [1.539, 2.358, 14.873], [4.99, 2.226, 15.32], [1.381, 8.106, 19.03], [10.214, 8.299, 20.934], [4.947, 0.751, 16.911], [1.202, 8.494, 15.668], [10.132, 3.616, 16.018], [4.509, 7.107, 12.684], [3.121, 1.508, 17.376], [8.543, 8.097, 19.041], [8.964, 5.234, 16.042], [7.391, 1.892, 14.431], [0.899, 10.34, 11.684], [1.7, 6.679, 16.235], [0.777, 0.026, 14.216]]}, "structure_after_r2SCAN": {"cell_angstrom": [10.5, 10.5, 30.0], "elements": "O O Si O O O O O O Si Si Si Si O O Si O Si O O O Si Si O O Si O O Si O O O O Si O Si Si O O Si O O O O O O O O Si O O O Si O O O O Si Si Si Si O Si Si O O O O O Si O O Hf O O Hf O Hf Hf O O O Hf Hf O O Hf O Hf O Hf O O O Hf O Hf O O O O O Hf O O O O O O O O O O O O O O O O Hf O O Hf Hf O O O Hf O O Hf Hf O O O Hf O O Hf Hf O Hf Hf Hf O O Sr O O O Sr Zr O Zr Sr O Zr Sr O O O O O Zr O O Sr O O Zr O O Zr Sr", "tags": "110010010100100011101110111010101001111001101001011001010110000100111010212121212121211122222212111112212222111211112111111211222211222212212122111111111111111111111111111111", "positions_angstrom": [[1.434, 4.505, 11.805], [4.703, 8.423, 9.784], [0.344, 5.976, 6.045], [9.718, 9.804, 5.233], [3.319, 2.721, 12.0], [4.152, 6.838, 7.732], [7.251, 0.693, 5.118], [9.761, 6.58, 10.423], [0.529, 8.757, 7.352], [4.282, 1.521, 11.458], [0.458, 9.596, 8.724], [3.5, 6.407, 6.305], [6.773, 4.257, 11.677], [6.832, 5.11, 6.595], [0.654, 3.058, 7.776], [5.507, 4.121, 6.463], [6.747, 10.198, 9.636], [6.212, 8.849, 10.426], [7.82, 5.485, 8.975], [6.113, 8.684, 7.737], [1.652, 2.316, 10.12], [4.751, 3.607, 9.513], [8.225, 6.389, 10.277], [4.323, 5.068, 5.848], [5.948, 8.907, 11.988], [9.794, 9.881, 11.314], [7.601, 2.947, 11.269], [5.189, 3.599, 7.971], [0.495, 2.093, 9.045], [5.562, 2.706, 5.591], [7.592, 5.635, 11.652], [8.28, 10.356, 7.321], [5.46, 1.337, 12.572], [6.818, 10.139, 8.004], [4.544, 0.043, 5.201], [2.344, 3.524, 10.944], [5.267, 7.531, 15.972], [3.457, 0.156, 11.256], [9.726, 9.402, 9.765], [5.759, 1.071, 5.755], [3.595, 9.379, 7.352], [6.095, 3.886, 13.142], [4.833, 2.058, 10.028], [9.48, 6.137, 6.974], [9.939, 2.758, 12.549], [8.721, 3.647, 7.325], [3.735, 7.748, 5.343], [9.523, 8.885, 12.522], [0.486, 8.895, 5.718], [9.621, 2.319, 9.849], [7.299, 7.709, 10.117], [1.92, 6.02, 6.522], [4.563, 8.34, 8.156], [5.603, 4.509, 10.577], [1.916, 9.595, 5.273], [3.265, 4.24, 9.794], [0.292, 7.362, 5.148], [2.23, 9.615, 11.059], [6.083, 2.338, 13.734], [8.717, 0.44, 5.85], [3.476, 9.358, 5.723], [0.119, 4.393, 5.566], [10.071, 3.192, 6.56], [9.027, 2.216, 11.35], [9.642, 1.796, 5.848], [0.574, 0.648, 8.348], [1.832, 9.188, 9.546], [8.766, 0.616, 11.607], [5.078, 6.799, 14.563], [8.234, 5.179, 7.462], [6.611, 6.86, 16.704], [5.866, 0.78, 7.351], [6.99, 5.745, 22.797], [1.738, 2.735, 18.616], [5.241, 6.859, 22.506], [6.985, 6.797, 18.858], [6.988, 4.372, 24.269], [5.244, 4.09, 20.166], [1.742, 3.082, 23.897], [5.258, 7.94, 18.733], [3.491, 4.373, 24.268], [6.927, 0.23, 20.598], [8.741, 8.332, 23.893], [3.439, 1.482, 19.039], [1.743, 9.587, 22.31], [5.213, 5.398, 18.632], [8.718, 4.112, 20.125], [10.479, 2.999, 20.411], [3.489, 5.745, 22.794], [3.49, 9.622, 24.269], [10.491, 0.499, 22.793], [10.49, 4.375, 24.27], [3.491, 1.932, 24.324], [6.991, 7.182, 24.322], [1.72, 9.286, 20.209], [1.742, 4.336, 22.313], [10.511, 6.674, 18.929], [10.427, 5.482, 20.605], [7.023, 8.201, 20.403], [3.48, 2.976, 20.425], [2.656, 4.436, 16.348], [8.739, 4.337, 22.314], [8.741, 3.081, 23.896], [3.849, 7.053, 16.778], [10.491, 1.933, 24.321], [3.49, 7.181, 24.319], [5.241, 1.61, 22.506], [10.491, 7.184, 24.321], [8.721, 2.642, 18.573], [10.533, 6.501, 16.777], [5.247, 2.637, 18.596], [8.739, 9.586, 22.309], [7.633, 3.811, 16.036], [8.734, 5.383, 18.487], [5.15, 0.139, 18.54], [10.477, 0.2, 20.696], [8.74, 6.861, 22.505], [3.532, 5.497, 20.634], [7.019, 5.504, 20.553], [7.037, 1.504, 18.995], [3.558, 0.224, 20.646], [7.004, 2.976, 20.418], [10.471, 1.48, 19.047], [6.99, 0.496, 22.796], [1.777, 5.494, 18.749], [1.701, 0.2, 18.811], [10.49, 9.625, 24.262], [1.742, 8.332, 23.893], [5.24, 9.583, 22.312], [1.742, 1.613, 22.506], [8.758, 9.272, 20.216], [1.752, 4.125, 20.206], [5.242, 4.334, 22.311], [6.991, 1.932, 24.322], [6.991, 9.623, 24.268], [5.241, 8.329, 23.895], [9.262, 0.122, 15.146], [8.74, 1.612, 22.505], [3.49, 0.496, 22.797], [3.516, 6.791, 18.955], [1.74, 6.862, 22.504], [5.248, 9.325, 20.201], [10.49, 5.747, 22.797], [5.242, 3.08, 23.895], [3.464, 8.204, 20.424], [10.585, 1.38, 16.973], [7.506, 9.855, 13.553], [2.405, 8.384, 12.056], [8.817, 0.13, 18.739], [5.38, 9.191, 15.806], [10.278, 9.291, 16.906], [1.762, 2.731, 16.426], [9.535, 5.39, 14.091], [8.728, 1.907, 15.945], [5.188, 4.479, 16.244], [7.04, 1.141, 16.905], [0.583, 3.979, 13.693], [0.404, 6.897, 12.369], [1.738, 5.699, 14.151], [1.581, 2.354, 14.452], [5.14, 2.156, 15.049], [1.7, 7.96, 18.525], [10.498, 8.164, 20.396], [5.158, 0.582, 16.458], [1.452, 8.436, 15.292], [10.27, 3.619, 15.82], [4.405, 7.022, 12.325], [3.329, 1.36, 16.896], [8.783, 7.927, 18.561], [9.01, 5.196, 15.972], [7.541, 1.788, 14.123], [0.847, 10.452, 11.535], [1.921, 6.624, 15.861], [0.964, -0.02, 14.005]]}, "run_times": ["melt and quench of 2 cells with the learned potential PET-MAD, 64 runs (174 atoms): 2,868 to 5,263 s each on 4 vCPUs (AMD EPYC, Intel Xeon).", "r²SCAN relaxation, 127 runs (174 atoms): 126 to 1,047 s each on 16 vCPUs (AMD EPYC, Intel Xeon).", "HSE06 single point, 4 runs (174 atoms): 421 to 773 s each on 16 vCPUs (AMD EPYC)."]}